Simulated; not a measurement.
{"formula": "Na9U3Si4O20F2", "space_group": "P2/m", "property": "magnetic ground state among collinear orders", "method": {"name": "r²SCAN+U (U = 1 eV on uranium)", "program": "dft", "known_error": "On oxides and halides of Ce and uranium we have tested it on only two measured magnets, which are too few to give its error."}, "notes": ["The moments are spins alone, and a site's is that within a sphere whose radius is about 0.4 of its atom's shortest bond.", "A label such as U1 counts that element's sites, in the structure's order.", "The values with spin–orbit coupling rest on a further run, with no atom moved and the spins started along c. All the others leave it out. A small change in an actinide's spin doesn't show that the coupling matters little.", "The moments on uranium are the spins alone, without the orbital moment, which opposes the spin and is usually as large or larger. The real moments on uranium, and their order, may be quite different, or they may vanish.", "The ground state's band edges weren't searched for again with spin–orbit coupling, so its gap with that may be too wide. The ground state's two gaps alone don't show whether spin–orbit coupling has inverted the bands.", "In our tests on UO₂, CeO₂ and CeF₃, the gap in r²SCAN+U was about 1 to 3 eV too narrow (against the measured gaps in Chen and Kaltsoyannis, J. Phys. Chem. C 126, 11426, 2022; Lukens et al., Chemical Science, 2023; and Itoh et al., Journal of Luminescence, 2009).", "With spin–orbit coupling a gap in r²SCAN+U is usually too narrow, unless the bands are inverted, so it needn't be nearer the real one than the gap without."], "caution": "Some of these results are doubtful; see the notes after them.", "structure": {"cell": {"a": 5.866, "b": 7.391, "c": 11.811, "beta": 95.08}, "sites": [["Na", "1a", 0, 0, 0], ["Na", "2j", 0.5, 0.248, 0], ["Na", "2k", 0, 0.2725, 0.5], ["Na", "2l", 0.5, 0.274, 0.5], ["Na", "2n", 0.2822, 0.5, 0.7209], ["U", "1b", 0, 0.5, 0], ["U", "2m", 0.2878, 0, 0.713], ["Si", "4o", 0.2022, 0.2828, 0.2366], ["O", "2m", 0.2638, 0, 0.5545], ["O", "2m", 0.3154, 0, 0.8706], ["O", "2n", 0.1938, 0.5, 0.2597], ["O", "2n", 0.2612, 0.5, 0.9137], ["O", "4o", 0.0115, 0.2059, 0.6984], ["O", "4o", 0.1745, 0.2517, 0.1013], ["O", "4o", 0.4481, 0.2158, 0.297], ["F", "2n", 0.2555, 0.5, 0.5334]], "relaxed_in": "r²SCAN+U (U = 1 eV on uranium)", "starting_structure": "a calculated one from the Materials Project"}, "values": {"magnetic_order": "ferromagnetic", "kind_of_order_is_decided_in_this_method": false, "net_moment_μB_per_formula_unit": 1.0, "magnetisation_T": 0.023, "site_moments_μB": {"U1": 0.79, "O4": -0.04}, "with_spin_orbit": {"sizes_of_spin_moments_μB": {"U": {"from": 0.0, "to": 0.73}}, "net_spin_moment_μB_per_formula_unit": 0.93}, "without_it_on_the_same_k_points": {"sizes_of_spin_moments_μB": {"U": {"from": 0.0, "to": 0.79}}, "net_spin_moment_μB_per_formula_unit": 1.0}, "list_of_orders": [{"order": "spins opposed in none of the U1–U1 pairs at 5.87 Å, all at 7.39 Å and all at 11.81 Å", "energy_meV_per_magnetic_atom": 0.0}, {"order": "spins opposed in none of the U1–U1 pairs at 5.87 Å, all at 7.39 Å and none at 11.81 Å", "energy_meV_per_magnetic_atom": 0.0}, {"order": "spins opposed in none of the U1–U1 pairs at 5.87 Å, none at 7.39 Å and all at 11.81 Å", "energy_meV_per_magnetic_atom": 0.0}, {"order": "parallel spins", "energy_meV_per_magnetic_atom": 0}, {"order": "spins opposed in all of the U1–U1 pairs at 5.87 Å, none at 7.39 Å and all at 11.81 Å", "energy_meV_per_magnetic_atom": 0.1}]}, "ground_state": {"method": "r²SCAN+U", "program": "dft", "energy_above_hull_meV_per_atom": 0}, "notes_on_the_results": {"notes": ["By their coarse meshes of k-points, the list's energies can be several meV off.", "The lowest orders that were compared lie within 1 meV per magnetic atom of each other, so in this method the crystal would order only below about 10 K, if at all, unless other pairs of spins couple more strongly.", "The magnetic order is undecided, since the lowest states are too close to rank with confidence. One of them has opposed spins and no net moment, and the values are for another.", "This is the lowest state found from nine collinear starts. The list's distances and energies, per magnetic atom, are from rougher runs with fewer k-points, on the structure relaxed from parallel spins. With the full k-points, and relaxed only where that promised a gain, the best other state lies within 0.1 meV per magnetic atom of it. The list leaves out further states, from +0.1 up. The atoms that count as magnetic here are 1/3 of the U.", "The electrons with a U may settle in several states, and this is the lowest that a search found in this cell."]}}